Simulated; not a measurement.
{"formula": "Ca2LaMg", "space_group": "P4mm", "property": "relaxed structure and formation energy", "method": {"name": "r²SCAN", "program": "dft", "known_error": "On alloys and other crystals with few anions or none in our tests, it missed measured formation enthalpies by 0.05 eV per atom and volumes by 1.5% on average. Its competing phases and elements may have used any of our builds. Put on one zero, their energies agreed within 0.13 meV per atom in nine of ten, but about one magnetic run in fifty ended in another state."}, "notes": ["A learned potential took the relaxation's first steps, and DFT finished it. No distortion of lower symmetry was looked for, except any that an order of spins or orbitals brings, so the crystal may be unstable against one.", "The hull is built from a list of measured and predicted phases of these elements, in the same method. Most of those were relaxed by a learned potential and then loosely by DFT, which in a few left the potential's cell as it was.", "The states at the Fermi level are averaged over about 0.1 eV.", "A label such as Ca1 counts that element's sites, in the structure's order.", "The formation energy is relative to fcc Ca, double hcp La and hcp Mg.", "Our list of phases has no other structure of this formula, so none was compared.", "r²SCAN can give a metal moments that are too large, or that the real one lacks, and can choose the wrong order."], "structure": {"cell": {"a": 3.961, "c": 9.486}, "sites": [["Ca", "1a", 0, 0, 0], ["Ca", "1b", 0.5, 0.5, 0.2985], ["La", "1a", 0, 0, 0.5823], ["Mg", "1b", 0.5, 0.5, 0.7911]], "relaxed_in": "r²SCAN", "before_relaxation": {"source": "a calculated one from the Alexandria database", "space_group": "P4mm", "cell": {"a": 3.814, "c": 9.909}, "sites": [["Ca", "1a", 0, 0, 0], ["Ca", "1b", 0.5, 0.5, 0.29], ["La", "1a", 0, 0, 0.5761], ["Mg", "1b", 0.5, 0.5, 0.7898]]}}, "values": {"formation_energy_eV_per_atom": -0.021, "energy_above_hull_meV_per_atom": 42, "cohesive_energy_eV_per_atom": 2.47, "band_gap_eV": 0.0, "states_at_fermi_level_per_eV_per_atom": 0.81, "unenhanced_sommerfeld_coefficient_mJ_per_K2_per_mol_of_atoms": 1.91, "density_g_per_cm3": 2.72, "volume_Å3_per_atom": 37.21, "magnetic_order": "ferromagnetic", "kind_of_order_is_decided_in_this_method": true, "net_moment_μB_per_formula_unit": 1.33, "dimensions_of_bonding": 3, "is_polar": true, "nearest_neighbours_Å": {"Ca–Mg": 3.43, "La–Mg": 3.43, "Ca–La": 3.89}, "neighbours": {"Ca1": "4 Mg at 3.43 Å, 8 Ca (4 at 3.96 and 4 at 3.98 Å) and 1 La at 3.96 Å", "Ca2": "4 La at 3.89 Å and 8 Ca (4 at 3.96 and 4 at 3.98 Å) [cuboctahedron]", "La": "4 Mg at 3.43 Å, 5 Ca (4 at 3.89 and 1 at 3.96 Å) and 4 La at 3.96 Å", "Mg": "4 La at 3.43 Å and 4 Ca at 3.43 Å"}, "shortest_distances_of_other_pairs_Å": {"Mg–Mg": 3.96}, "lowest_mixture_of_other_formulas": [{"formula": "CaLaMg2", "space_group": "Fm-3m", "share_of_atoms": 0.429, "formation_energy_eV_per_atom": -0.12, "structure_is_from": "the Materials Project"}, {"formula": "Ca", "share_of_atoms": 0.393}, {"formula": "La4Mg", "space_group": "I4/mmm", "share_of_atoms": 0.179, "formation_energy_eV_per_atom": -0.065, "structure_is_from": "the Materials Project"}], "energy_above_that_mixture_meV_per_atom": 42}, "run_times": {"relaxation_and_ground_state": ["The learned potential PET-MAD, first guess at the structure, which DFT may not use (4 atoms): 14 s on 4 vCPUs (Intel Xeon).", "r²SCAN single point, 10 runs: from 5 s (4 atoms, 256 k-points, light settings) to 27 s (8 atoms, 128 k-points, spin-polarised, light settings) on 4 vCPUs, summing to 2.6 min.", "r²SCAN single point (16 atoms, 81 k-points, spin-polarised, light settings): 35 s on 16 vCPUs (Intel Xeon).", "r²SCAN relaxation (4 atoms, 256 k-points, spin-polarised, 6 steps): 32 s on 4 vCPUs (AMD EPYC).", "r²SCAN relaxation, 7 runs (spin-polarised): from 45 s (8 atoms, 128 k-points, 8 steps) to 3.5 min (16 atoms, 98 k-points, 9 steps) on 16 vCPUs (Intel Xeon), summing to 13 min.", "r²SCAN single point with band energies (4 atoms, 1,568 k-points, bands at 160 k-points, spin-polarised): 22 s on 16 vCPUs (AMD EPYC).", "Together these used 3.8 vCPU-hours."]}}